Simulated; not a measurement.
{"material": "amorphous SiO₂/largely crystalline HfO₂ with an oxide layer of 75% Ba and 25% Sr", "family": "dipole layers between amorphous silica and largely crystalline hafnia", "design": {"dopant": "Sr", "codopant": "Ba", "share": 75}, "added_cations_1e14_per_cm2": {"Ba": 5.44, "Sr": 1.81}, "method": "Learned potentials made this structure. NEP89 quenched the two films, and PET-MAD relaxed them, and then, with every mass set to 25 u, melted the middle of the stack at 5000 K, held it at 3200 K for 4.5 ps, cooled it to 1400 K in 9 ps and then to 100 K, and relaxed it. r²SCAN at 500 eV (PAW, Γ point, dipole correction) then relaxed it for up to 12 steps, towards 0.12 eV/Å. Atoms tagged 0 stayed where the potentials put them, and those tagged 2 moved as one body. The undoped stacks' and crystalline oxides' values were calculated beforehand in the DFT code, with the same PAW files. A threshold shift is the vacuum step of a blank, which is the same stack with a layer of HfO₂, less this stack's.", "check_against_measurements": "This method missed its check: for six elements, differences between mean shifts were 0.32 V off, where 0.25 was allowed and predicting no change gives 0.44. That supports a large change's direction, and not its size. The other quantities are unchecked. No measured shift was compared for Ba. Measured with Sr alone, in other stacks: the most negative of five caps of unknown dose (Kirsch et al., Applied Physics Letters, 2008), whose shifts were 0.25 to 0.6 V in size (Sivasubramani et al., VLSI Symposium 2007).", "limits": "There is no silicon channel, gate metal or fixed charge, and the layer was put at the interface by hand. The potentials have no explicit long-range electrostatics. PET-MAD's energies favour large dipoles more than r²SCAN's do, so it probably exaggerates differences between layers. The slab's free faces can set its gap. The melt's height is fixed by an assumed volume for each oxide, which the added thickness mostly repeats.", "note": "This is one small glass. Its step scatters from glass to glass by 0.6 to 1.2 V, depending on the layer, so only the mean of many is a prediction. A state's shares are as the DFT code divides it among the atoms, and another division would give other shares.", "zero_of_the_shifts": "The blank only adds HfO₂ to HfO₂, which should shift nothing, yet its vacuum step lies 0.26 ± 0.05 V from that of the stack with no layer, for an unknown cause. So the zero of these shifts is unsure by about that much, and those from the blank were mostly more negative than the measured ones.", "threshold_shift_of_all_cells_V": {"mean": -1.369, "standard_error": 0.078, "cells": 128, "mean_from_the_stack_with_no_layer": -1.104}, "r2SCAN": {"vacuum_step_hafnia_less_silica_eV": -0.358, "slab_gap_eV": 3.196, "highest_filled_state_shares": {"O": 0.93, "Si": 0.01, "Hf": 0.0, "Sr": 0.0, "Ba": 0.06}, "lowest_empty_state_shares": {"O": 0.6, "Si": 0.11, "Hf": 0.01, "Sr": 0.11, "Ba": 0.17}, "threshold_shift_V": -1.26, "largest_force_left_eV_per_angstrom": 0.057, "dopants": {"Ba": {"effective_coordination_number": 5.31, "oxygen_bond_angstrom": 2.692, "share_of_its_oxygens_on_Si": 0.62, "share_of_its_oxygens_on_Hf": 0.42}, "Sr": {"effective_coordination_number": 5.13, "oxygen_bond_angstrom": 2.516, "share_of_its_oxygens_on_Si": 0.5, "share_of_its_oxygens_on_Hf": 0.5}}, "Si_O_Si_bridges": 43, "oxygens_on_one_Si": 10, "O_O_bonds": 0}, "structure_from_the_learned_potentials": {"cell_angstrom": [10.5, 10.5, 30.0], "elements": "O O O O Si O Si O O O O O Si O O Si Si Si O Si Si O O O Si O Si O O Si O O O Si O O O O O Si Si O O Si O O O O O Si Si O O O O O O Si Si O Si O O O Si Si O O Si O O Si O O Hf Hf O O O O O O O O O Hf Hf O Hf O Hf Hf Hf Hf O O Hf O Hf O O O O O O O O Hf Hf O Hf Hf Hf O O O Hf O O O O O O Hf O Hf O O O O O O Hf Hf O O O Hf O O O O Hf Hf O O O Sr Ba Ba Sr O O O Ba Ba O Ba Ba O", "tags": "1011000011011110101110010000111011011111000100010111010000001110010100101121121211222112121112222122121112122222112222212112111112122121111222121111111111111111", "positions_angstrom": [[3.234, 7.884, 10.524], [8.443, 6.073, 8.022], [5.975, 4.144, 12.237], [2.584, 1.475, 13.4], [9.724, 2.888, 8.503], [2.887, 0.908, 8.207], [4.263, 3.494, 7.175], [10.034, 6.24, 6.012], [0.937, 9.316, 10.196], [1.181, 9.781, 14.373], [4.219, 4.968, 6.508], [9.668, 6.375, 10.619], [3.626, 1.74, 9.369], [4.352, 5.447, 10.63], [0.433, 5.343, 12.873], [7.697, 0.242, 6.033], [2.324, 2.506, 12.143], [8.454, 5.959, 6.388], [6.765, 2.203, 10.624], [4.476, 4.939, 12.186], [8.28, 7.235, 16.23], [3.634, 6.554, 8.37], [2.22, 6.694, 6.206], [0.731, 2.762, 11.928], [1.938, 1.7, 7.121], [7.77, 4.581, 5.798], [6.352, 8.117, 6.292], [4.83, 7.526, 6.148], [7.576, 4.769, 10.161], [6.071, 0.718, 10.687], [9.517, 0.781, 12.285], [3.028, 2.708, 6.419], [8.924, 8.777, 9.228], [8.897, 5.465, 9.476], [8.655, 2.882, 7.315], [9.481, 2.025, 9.887], [9.383, 7.406, 15.068], [6.743, 7.171, 15.703], [2.826, 1.874, 10.747], [9.738, 2.149, 11.53], [7.491, 9.409, 8.676], [9.236, 10.458, 5.589], [0.541, 7.594, 8.106], [2.003, 8.661, 11.227], [6.641, 9.567, 5.56], [3.904, 3.24, 8.767], [10.012, 4.357, 9.138], [6.938, 9.938, 10.105], [6.643, 8.289, 7.875], [3.219, 6.354, 9.922], [7.21, 3.62, 11.267], [2.712, 9.681, 12.214], [7.672, 0.173, 7.667], [1.031, 7.635, 12.045], [0.144, 10.117, 7.874], [0.609, 8.67, 5.705], [5.844, 3.1, 7.004], [0.024, 8.908, 8.954], [0.727, 7.261, 6.506], [7.322, 1.73, 5.48], [0.581, 6.102, 11.504], [3.313, 3.78, 12.487], [1.757, 5.761, 10.379], [1.306, 0.767, 5.949], [0.179, 10.134, 6.244], [2.524, 10.34, 13.739], [0.671, 2.4, 7.922], [8.598, 3.285, 12.087], [3.73, 6.478, 6.772], [7.495, 7.1, 5.746], [4.92, 0.835, 9.571], [7.357, 3.101, 6.387], [7.938, 3.375, 19.568], [2.386, 1.85, 20.512], [7.396, 7.139, 24.092], [1.262, 3.492, 20.314], [5.014, 7.54, 18.649], [8.544, 1.889, 24.519], [2.413, 3.371, 18.395], [8.87, 3.641, 22.706], [5.374, 1.878, 20.819], [10.178, 8.987, 20.853], [3.294, 5.386, 24.517], [0.896, 3.636, 22.514], [0.857, 8.889, 24.472], [1.17, 0.217, 20.332], [9.175, 1.961, 18.768], [8.545, 8.887, 24.52], [6.105, 3.757, 20.311], [6.144, 3.641, 22.507], [3.476, 8.88, 19.205], [3.815, 1.859, 18.402], [0.976, 7.142, 20.354], [7.396, 3.639, 24.093], [3.3, 8.893, 24.516], [6.103, 8.891, 24.461], [4.736, 8.891, 22.986], [0.888, 5.398, 16.508], [9.987, 8.89, 22.997], [3.299, 1.89, 24.515], [9.897, 7.176, 19.033], [3.615, 3.639, 22.698], [4.965, 10.484, 18.855], [2.175, 8.876, 20.708], [2.163, 7.423, 18.583], [3.62, 7.14, 22.706], [4.841, 8.904, 20.885], [4.735, 1.891, 22.986], [7.399, 0.138, 24.093], [0.855, 1.891, 24.474], [9.987, 1.89, 22.998], [2.149, 3.638, 24.096], [6.196, 0.028, 20.386], [9.037, 2.136, 16.845], [8.868, 7.142, 22.701], [6.099, 5.39, 24.464], [2.149, 7.139, 24.097], [6.146, 7.138, 22.505], [0.898, 7.142, 22.512], [7.189, 10.033, 14.501], [3.619, 0.142, 22.699], [1.992, 5.38, 20.068], [4.394, 1.572, 16.623], [2.154, 0.139, 24.098], [10.278, 0.104, 18.711], [5.954, 7.131, 20.362], [7.787, 0.46, 19.246], [10.291, 1.866, 20.739], [3.608, 5.811, 16.561], [0.851, 5.394, 24.465], [8.356, 8.555, 17.289], [8.541, 5.392, 24.516], [4.733, 5.389, 22.988], [2.267, 5.372, 17.838], [6.103, 1.892, 24.46], [4.969, 5.392, 20.904], [10.059, 5.426, 20.883], [9.05, 5.272, 19.081], [7.142, 5.723, 19.587], [8.872, 0.139, 22.707], [0.898, 0.138, 22.517], [6.147, 0.139, 22.507], [8.971, 9.064, 19.194], [9.983, 5.393, 22.992], [4.361, 6.188, 13.159], [10.364, 3.731, 18.804], [5.618, 0.296, 12.135], [5.302, 8.572, 13.096], [5.531, 1.647, 14.299], [1.954, 6.901, 14.714], [5.789, 5.484, 17.188], [8.453, 5.792, 17.102], [3.87, 9.848, 14.501], [7.343, 8.663, 20.295], [5.775, 9.464, 16.548], [9.633, 10.427, 15.759], [2.47, 0.048, 18.672], [8.916, 9.011, 12.708], [9.717, 4.34, 15.116], [5.143, 3.459, 18.653]]}, "structure_after_r2SCAN": {"cell_angstrom": [10.5, 10.5, 30.0], "elements": "O O O O Si O Si O O O O O Si O O Si Si Si O Si Si O O O Si O Si O O Si O O O Si O O O O O Si Si O O Si O O O O O Si Si O O O O O O Si Si O Si O O O Si Si O O Si O O Si O O Hf Hf O O O O O O O O O Hf Hf O Hf O Hf Hf Hf Hf O O Hf O Hf O O O O O O O O Hf Hf O Hf Hf Hf O O O Hf O O O O O O Hf O Hf O O O O O O Hf Hf O O O Hf O O O O Hf Hf O O O Sr Ba Ba Sr O O O Ba Ba O Ba Ba O", "tags": "1011000011011110101110010000111011011111000100010111010000001110010100101121121211222112121112222122121112122222112222212112111112122121111222121111111111111111", "positions_angstrom": [[3.196, 7.909, 10.496], [8.443, 6.073, 8.022], [6.01, 4.192, 12.214], [2.507, 1.528, 13.337], [9.724, 2.888, 8.503], [2.887, 0.908, 8.207], [4.263, 3.494, 7.175], [10.034, 6.24, 6.012], [0.933, 9.377, 10.172], [1.132, 9.866, 14.365], [4.219, 4.968, 6.508], [9.626, 6.38, 10.582], [3.68, 1.724, 9.335], [4.358, 5.478, 10.597], [0.421, 5.346, 12.796], [7.697, 0.242, 6.033], [2.348, 2.527, 12.054], [8.454, 5.959, 6.388], [6.761, 2.161, 10.738], [4.494, 4.968, 12.148], [8.039, 7.548, 15.808], [3.634, 6.554, 8.37], [2.22, 6.694, 6.206], [0.792, 2.837, 11.72], [1.938, 1.7, 7.121], [7.77, 4.581, 5.798], [6.352, 8.117, 6.292], [4.83, 7.526, 6.148], [7.542, 4.731, 10.09], [6.026, 0.693, 10.647], [9.604, 0.9, 12.346], [3.028, 2.708, 6.419], [8.923, 8.773, 9.22], [8.877, 5.446, 9.461], [8.655, 2.882, 7.315], [9.448, 2.016, 9.866], [9.14, 7.612, 14.637], [6.497, 7.541, 15.275], [2.942, 1.796, 10.742], [9.779, 2.21, 11.492], [7.491, 9.409, 8.676], [9.236, 10.458, 5.589], [0.541, 7.594, 8.106], [1.975, 8.691, 11.207], [6.641, 9.567, 5.56], [3.904, 3.24, 8.767], [10.012, 4.357, 9.138], [6.96, 9.933, 10.114], [6.643, 8.289, 7.875], [3.207, 6.377, 9.915], [7.222, 3.62, 11.251], [2.641, 9.682, 12.232], [7.672, 0.173, 7.667], [0.963, 7.654, 11.948], [0.144, 10.117, 7.874], [0.609, 8.67, 5.705], [5.844, 3.1, 7.004], [0.024, 8.908, 8.954], [0.727, 7.261, 6.506], [7.322, 1.73, 5.48], [0.554, 6.112, 11.439], [3.374, 3.763, 12.4], [1.741, 5.772, 10.33], [1.306, 0.767, 5.949], [0.179, 10.134, 6.244], [2.472, 10.411, 13.725], [0.671, 2.4, 7.922], [8.648, 3.364, 12.026], [3.73, 6.478, 6.772], [7.495, 7.1, 5.746], [5.038, 0.89, 9.391], [7.357, 3.101, 6.387], [7.568, 3.729, 19.162], [2.006, 2.19, 20.2], [7.034, 7.504, 23.68], [0.881, 3.82, 19.935], [4.707, 7.94, 18.219], [8.182, 2.255, 24.108], [2.043, 3.66, 18.069], [8.508, 4.006, 22.295], [5.018, 2.245, 20.381], [9.832, 9.356, 20.445], [2.931, 5.751, 24.105], [0.534, 4.002, 22.102], [0.495, 9.254, 24.06], [0.814, 0.573, 19.939], [8.792, 2.303, 18.373], [8.183, 9.253, 24.108], [5.742, 4.139, 19.902], [5.782, 4.007, 22.095], [3.123, 9.254, 18.801], [3.506, 2.207, 18.032], [0.646, 7.493, 19.961], [7.034, 4.005, 23.681], [2.937, 9.258, 24.104], [5.741, 9.256, 24.049], [4.373, 9.257, 22.574], [0.605, 5.764, 16.336], [9.625, 9.255, 22.586], [2.936, 2.255, 24.104], [9.567, 7.522, 18.664], [3.253, 4.005, 22.287], [4.598, 10.857, 18.493], [1.831, 9.242, 20.308], [1.857, 7.746, 18.23], [3.258, 7.505, 22.295], [4.494, 9.262, 20.474], [4.373, 2.257, 22.574], [7.037, 0.503, 23.681], [0.492, 2.256, 24.062], [9.625, 2.256, 22.587], [1.787, 4.003, 23.685], [5.852, 0.382, 19.998], [8.626, 2.47, 16.443], [8.506, 7.508, 22.29], [5.737, 5.756, 24.052], [1.787, 7.505, 23.685], [5.784, 7.503, 22.093], [0.536, 7.508, 22.101], [7.133, 10.278, 14.232], [3.257, 0.507, 22.288], [1.654, 5.71, 19.749], [4.114, 1.933, 16.27], [1.791, 0.504, 23.686], [9.923, 0.47, 18.299], [5.614, 7.496, 19.94], [7.405, 0.787, 18.787], [9.904, 2.216, 20.333], [3.341, 6.093, 16.251], [0.489, 5.759, 24.053], [8.169, 8.858, 16.852], [8.179, 5.758, 24.104], [4.37, 5.754, 22.576], [2.041, 5.671, 17.576], [5.741, 2.258, 24.048], [4.616, 5.775, 20.486], [9.705, 5.761, 20.474], [8.716, 5.608, 18.69], [6.792, 6.084, 19.15], [8.51, 0.505, 22.295], [0.535, 0.504, 22.105], [5.784, 0.504, 22.095], [8.66, 9.407, 18.786], [9.621, 5.758, 22.58], [4.372, 6.19, 13.133], [9.99, 4.046, 18.392], [5.383, 0.236, 11.996], [5.308, 8.561, 13.228], [5.378, 1.823, 14.018], [1.736, 7.176, 14.573], [5.532, 5.837, 16.772], [8.158, 6.125, 16.697], [3.822, 9.962, 14.485], [7.0, 9.022, 19.847], [5.731, 9.901, 16.395], [9.469, 10.809, 15.361], [2.114, 0.423, 18.28], [8.808, 9.095, 12.462], [9.519, 4.566, 14.929], [4.77, 3.87, 18.251]]}, "run_times": ["melt and quench of 2 cells with the learned potential PET-MAD, 64 runs (160 atoms): 3,698 to 8,943 s each on 4 vCPUs (AMD EPYC, Intel Xeon).", "r²SCAN relaxation, 128 runs (160 atoms): 133 to 767 s each on 16 vCPUs (AMD EPYC, Intel Xeon).", "HSE06 single point, 4 runs (160 atoms): 456 to 1,087 s each on 16 vCPUs (AMD EPYC, Intel Xeon)."]}